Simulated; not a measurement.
{"material": "amorphous SiO₂/largely crystalline HfO₂ with an oxide layer of 50% Mg and 50% Ti", "family": "dipole layers between amorphous silica and largely crystalline hafnia", "design": {"dopant": "Mg", "codopant": "Ti", "share": 50}, "added_cations_1e14_per_cm2": {"Mg": 3.63, "Ti": 3.63}, "method": "Learned potentials made this structure. NEP89 quenched the two films, and PET-MAD relaxed them, and then, with every mass set to 25 u, melted the middle of the stack at 5000 K, held it at 3200 K for 4.5 ps, cooled it to 1400 K in 9 ps and then to 100 K, and relaxed it. r²SCAN at 500 eV (PAW, Γ point, dipole correction) then relaxed it for up to 12 steps, towards 0.12 eV/Å. Atoms tagged 0 stayed where the potentials put them, and those tagged 2 moved as one body. The undoped stacks' and crystalline oxides' values were calculated beforehand in the DFT code, with the same PAW files. A threshold shift is the vacuum step of a blank, which is the same stack with a layer of HfO₂, less this stack's.", "check_against_measurements": "This method missed its check: for six elements, differences between mean shifts were 0.32 V off, where 0.25 was allowed and predicting no change gives 0.44. That supports a large change's direction, and not its size. The other quantities are unchecked. Measured with Ti alone, in other stacks: about +0.25 V for 1 nm of its oxide (Maeng et al., Applied Physics Letters 96, 082905, 2010).", "limits": "There is no silicon channel, gate metal or fixed charge, and the layer was put at the interface by hand. The potentials have no explicit long-range electrostatics. PET-MAD's energies favour large dipoles more than r²SCAN's do, so it probably exaggerates differences between layers. The slab's free faces can set its gap. The melt's height is fixed by an assumed volume for each oxide, which the added thickness mostly repeats.", "note": "This is one small glass. Its step scatters from glass to glass by 0.6 to 1.2 V, depending on the layer, so only the mean of many is a prediction. A state's shares are as the DFT code divides it among the atoms, and another division would give other shares.", "zero_of_the_shifts": "The blank only adds HfO₂ to HfO₂, which should shift nothing, yet its vacuum step lies 0.26 ± 0.05 V from that of the stack with no layer, for an unknown cause. So the zero of these shifts is unsure by about that much, and those from the blank were mostly more negative than the measured ones. This layer's mean shift is negative from the blank and positive from the stack with no layer, so the calculation doesn't show which way it moves a threshold.", "threshold_shift_of_all_cells_V": {"mean": -0.203, "standard_error": 0.084, "cells": 128, "mean_from_the_stack_with_no_layer": 0.062}, "r2SCAN": {"vacuum_step_hafnia_less_silica_eV": -1.502, "slab_gap_eV": 3.3, "highest_filled_state_shares": {"O": 0.95, "Si": 0.03, "Hf": 0.01, "Mg": 0.01, "Ti": 0.01}, "lowest_empty_state_shares": {"O": 0.2, "Si": 0.01, "Hf": 0.01, "Mg": 0.0, "Ti": 0.77}, "threshold_shift_V": 0.084, "largest_force_left_eV_per_angstrom": 0.108, "dopants": {"Mg": {"effective_coordination_number": 3.68, "oxygen_bond_angstrom": 2.012, "share_of_its_oxygens_on_Si": 0.62, "share_of_its_oxygens_on_Hf": 0.56}, "Ti": {"effective_coordination_number": 4.09, "oxygen_bond_angstrom": 1.866, "share_of_its_oxygens_on_Si": 0.57, "share_of_its_oxygens_on_Hf": 0.21}}, "Si_O_Si_bridges": 36, "oxygens_on_one_Si": 24, "O_O_bonds": 0}, "structure_from_the_learned_potentials": {"cell_angstrom": [10.5, 10.5, 29.0], "elements": "O O O O O O Si O O O O O Si Si O O Si O O Si O O Si Si O O O Si O Si Si O O O O O Si O O O Si O O Si Si Si O Si Si Si Si Si O O Si Si O O O O O Si O O Si O O O O O O O Hf O Hf Hf O Hf Hf Hf O Hf O O O O O O O Hf Hf O Hf Hf O O O O Hf O O O Hf O O O O Hf O O O O O Hf O O O Hf Hf Hf O Hf O O O Hf Hf O O O O O O O O O O Hf Hf O O O Hf O Mg Ti O O O Mg Ti O O Ti Ti O O O Mg O O O Mg O", "tags": "11011101000011110100001111110101011001101010001011111001111110011000000121112121222212212121211121221121211211122111211112222122112212222121112211111111111111111111", "positions_angstrom": [[8.924, 4.375, 12.447], [3.747, 8.937, 13.354], [5.738, 10.232, 6.572], [8.218, 6.825, 13.086], [4.534, 3.488, 13.001], [6.0, 0.886, 10.311], [6.43, 6.566, 7.8], [1.754, 3.357, 12.511], [1.25, 0.537, 7.685], [0.655, 1.933, 5.564], [3.642, 8.702, 7.01], [6.142, 5.999, 9.322], [8.724, 5.656, 18.322], [4.892, 6.455, 10.268], [10.013, 1.296, 9.324], [6.893, 8.83, 14.715], [0.728, 7.141, 8.201], [1.819, 1.695, 10.093], [9.621, 7.134, 5.654], [8.644, 1.46, 8.539], [10.139, 5.967, 7.958], [3.02, 0.403, 5.892], [4.683, 3.628, 11.429], [7.66, 10.364, 14.488], [8.817, 7.738, 16.217], [6.568, 0.939, 13.879], [0.012, 8.9, 11.748], [3.215, 3.504, 16.427], [0.461, 9.756, 5.459], [7.217, 8.018, 16.161], [0.999, 1.764, 8.721], [4.206, 5.111, 10.882], [2.16, 6.698, 7.548], [0.828, 7.358, 9.759], [6.218, 3.515, 11.0], [4.944, 6.432, 7.086], [1.363, 0.512, 6.068], [7.703, 2.533, 9.256], [8.824, 10.172, 13.352], [7.773, 0.113, 8.313], [4.413, 0.778, 10.017], [8.379, 9.39, 6.142], [1.933, 3.67, 15.445], [7.14, 9.61, 7.2], [4.124, 10.233, 6.949], [3.674, 7.267, 7.721], [8.227, 0.268, 15.889], [10.28, 2.947, 6.549], [0.846, 7.601, 11.328], [10.395, 9.824, 13.103], [3.767, 8.651, 11.756], [7.01, 2.15, 10.642], [0.264, 6.284, 12.083], [0.056, 8.493, 7.605], [9.87, 8.713, 6.153], [3.603, 7.581, 14.482], [0.863, 0.61, 12.784], [2.446, 7.752, 11.591], [3.976, 2.235, 10.793], [0.786, 5.595, 16.635], [10.243, 5.556, 14.408], [9.252, 5.818, 6.602], [8.962, 2.128, 7.087], [5.11, 7.627, 11.464], [9.427, 5.816, 12.966], [9.746, 4.379, 5.958], [3.961, 7.389, 9.316], [6.796, 8.162, 7.863], [7.65, 5.815, 7.007], [4.055, 0.388, 8.443], [0.745, 3.134, 7.865], [3.798, 10.052, 10.933], [5.204, 6.805, 22.011], [8.718, 9.026, 19.65], [5.47, 0.309, 17.773], [10.37, 3.111, 19.483], [5.203, 2.921, 23.484], [6.92, 8.424, 19.448], [3.454, 4.217, 23.114], [0.251, 7.408, 15.632], [1.704, 2.922, 23.486], [6.955, 9.468, 23.112], [10.454, 0.438, 21.726], [6.954, 2.968, 21.53], [4.594, 3.324, 15.641], [5.206, 8.173, 23.482], [5.204, 0.114, 23.536], [3.549, 10.177, 18.035], [3.452, 2.966, 21.529], [10.358, 3.896, 15.959], [3.454, 9.468, 23.112], [10.409, 10.328, 18.082], [6.952, 4.217, 23.114], [1.84, 6.143, 18.195], [5.394, 9.7, 19.566], [2.995, 2.363, 17.603], [3.454, 0.44, 21.722], [7.373, 6.525, 18.702], [8.702, 6.804, 22.012], [10.457, 8.218, 21.525], [1.787, 9.708, 19.648], [8.76, 1.898, 19.882], [10.454, 9.465, 23.113], [1.65, 1.884, 19.795], [3.455, 5.69, 21.725], [3.472, 4.754, 17.523], [5.043, 1.892, 19.621], [1.703, 6.804, 22.01], [4.812, 6.651, 14.073], [1.576, 4.427, 19.355], [10.369, 2.548, 17.523], [8.704, 8.172, 23.483], [8.703, 0.114, 23.541], [6.823, 3.028, 19.298], [9.543, 2.756, 14.582], [6.621, 9.005, 17.396], [10.455, 2.965, 21.532], [1.741, 0.603, 18.022], [0.12, 8.605, 19.215], [3.383, 3.304, 19.436], [6.36, 4.181, 17.697], [5.205, 1.554, 22.011], [3.455, 8.217, 21.527], [1.704, 5.363, 23.537], [5.203, 5.364, 23.538], [5.299, 5.861, 18.252], [1.704, 1.554, 22.013], [8.705, 2.923, 23.487], [8.751, 4.943, 16.829], [8.674, 4.361, 19.349], [8.7, 5.363, 23.54], [6.952, 5.69, 21.724], [1.79, 7.212, 19.918], [6.957, 8.218, 21.526], [1.703, 8.172, 23.481], [6.956, 0.442, 21.724], [1.705, 0.113, 23.539], [3.523, 8.638, 19.443], [10.453, 4.218, 23.116], [3.596, 8.643, 15.703], [5.245, 7.143, 19.908], [3.637, 7.155, 18.044], [8.706, 1.555, 22.015], [10.452, 5.69, 21.726], [6.41, 7.367, 13.295], [2.11, 1.768, 12.042], [2.198, 6.751, 14.504], [7.036, 1.528, 17.988], [0.412, 8.914, 14.347], [1.81, 4.937, 13.741], [8.262, 2.923, 13.311], [6.361, 6.623, 16.322], [1.057, 7.994, 17.392], [5.149, 2.179, 14.254], [3.348, 10.395, 15.056], [5.009, 4.481, 19.731], [8.044, 1.844, 11.815], [3.569, 1.215, 13.589], [6.853, 4.692, 15.874], [6.856, 3.507, 14.314], [1.965, 0.448, 15.978], [4.829, 0.706, 15.856], [8.899, 0.909, 17.534], [9.984, 6.533, 18.83]]}, "structure_after_r2SCAN": {"cell_angstrom": [10.5, 10.5, 29.0], "elements": "O O O O O O Si O O O O O Si Si O O Si O O Si O O Si Si O O O Si O Si Si O O O O O Si O O O Si O O Si Si Si O Si Si Si Si Si O O Si Si O O O O O Si O O Si O O O O O O O Hf O Hf Hf O Hf Hf Hf O Hf O O O O O O O Hf Hf O Hf Hf O O O O Hf O O O Hf O O O O Hf O O O O O Hf O O O Hf Hf Hf O Hf O O O Hf Hf O O O O O O O O O O Hf Hf O O O Hf O Mg Ti O O O Mg Ti O O Ti Ti O O O Mg O O O Mg O", "tags": "11011101000011110100001111110101011001101010001011111001111110011000000121112121222212212121211121221121211211122111211112222122112212222121112211111111111111111111", "positions_angstrom": [[8.983, 4.413, 12.396], [3.792, 8.989, 13.315], [5.738, 10.232, 6.572], [8.239, 6.836, 13.09], [4.524, 3.545, 12.979], [6.014, 0.902, 10.323], [6.43, 6.566, 7.8], [1.772, 3.431, 12.457], [1.25, 0.537, 7.685], [0.655, 1.933, 5.564], [3.642, 8.702, 7.01], [6.142, 5.999, 9.322], [8.804, 5.784, 18.238], [4.9, 6.467, 10.262], [10.015, 1.298, 9.322], [6.932, 8.9, 14.651], [0.728, 7.141, 8.201], [1.84, 1.707, 10.076], [9.621, 7.134, 5.654], [8.644, 1.46, 8.539], [10.139, 5.967, 7.958], [3.02, 0.403, 5.892], [4.701, 3.648, 11.411], [7.684, 10.432, 14.414], [8.875, 7.842, 16.158], [6.579, 0.98, 13.79], [0.056, 8.973, 11.707], [3.295, 3.615, 16.368], [0.461, 9.756, 5.459], [7.273, 8.111, 16.102], [0.999, 1.764, 8.721], [4.215, 5.12, 10.858], [2.16, 6.698, 7.548], [0.843, 7.382, 9.749], [6.246, 3.518, 11.027], [4.944, 6.432, 7.086], [1.363, 0.512, 6.068], [7.702, 2.541, 9.244], [8.861, 10.228, 13.303], [7.773, 0.113, 8.313], [4.431, 0.799, 10.004], [8.379, 9.39, 6.142], [2.014, 3.778, 15.386], [7.14, 9.61, 7.2], [4.124, 10.233, 6.949], [3.674, 7.267, 7.721], [8.226, 0.357, 15.819], [10.28, 2.947, 6.549], [0.875, 7.659, 11.306], [10.434, 9.896, 13.059], [3.794, 8.678, 11.728], [7.035, 2.159, 10.644], [0.285, 6.354, 12.063], [0.056, 8.493, 7.605], [9.87, 8.713, 6.153], [3.643, 7.663, 14.446], [0.882, 0.694, 12.759], [2.474, 7.782, 11.579], [3.999, 2.271, 10.752], [0.854, 5.687, 16.594], [10.307, 5.599, 14.359], [9.252, 5.818, 6.602], [8.962, 2.128, 7.087], [5.132, 7.647, 11.44], [9.466, 5.853, 12.936], [9.746, 4.379, 5.958], [3.961, 7.389, 9.316], [6.796, 8.162, 7.863], [7.65, 5.815, 7.007], [4.055, 0.388, 8.443], [0.745, 3.134, 7.865], [3.822, 10.071, 10.908], [5.292, 6.971, 21.937], [8.8, 9.146, 19.58], [5.553, 0.445, 17.719], [10.469, 3.247, 19.412], [5.291, 3.087, 23.41], [7.002, 8.557, 19.371], [3.542, 4.383, 23.04], [0.319, 7.492, 15.581], [1.792, 3.088, 23.413], [7.043, 9.634, 23.038], [10.542, 0.604, 21.652], [7.042, 3.133, 21.456], [4.678, 3.424, 15.592], [5.294, 8.339, 23.408], [5.292, 0.279, 23.462], [3.632, 10.293, 17.958], [3.54, 3.132, 21.456], [10.445, 3.986, 15.893], [3.542, 9.634, 23.038], [10.486, 10.446, 18.0], [7.04, 4.383, 23.04], [1.925, 6.265, 18.128], [5.489, 9.849, 19.496], [3.076, 2.479, 17.544], [3.542, 0.605, 21.649], [7.454, 6.647, 18.637], [8.79, 6.969, 21.938], [10.545, 8.384, 21.452], [1.864, 9.84, 19.575], [8.853, 2.045, 19.822], [10.542, 9.631, 23.039], [1.738, 2.02, 19.735], [3.543, 5.856, 21.651], [3.551, 4.871, 17.444], [5.132, 2.036, 19.544], [1.792, 6.969, 21.936], [4.84, 6.71, 14.052], [1.66, 4.559, 19.294], [10.47, 2.653, 17.463], [8.792, 8.338, 23.409], [8.792, 0.28, 23.467], [6.939, 3.15, 19.224], [9.588, 2.825, 14.561], [6.67, 9.101, 17.325], [10.543, 3.131, 21.458], [1.817, 0.722, 17.968], [0.197, 8.733, 19.14], [3.479, 3.442, 19.369], [6.448, 4.293, 17.646], [5.293, 1.72, 21.938], [3.543, 8.382, 21.454], [1.792, 5.529, 23.464], [5.292, 5.529, 23.465], [5.381, 5.989, 18.185], [1.792, 1.719, 21.94], [8.793, 3.089, 23.413], [8.83, 5.044, 16.757], [8.773, 4.494, 19.268], [8.788, 5.529, 23.466], [7.04, 5.855, 21.651], [1.873, 7.355, 19.843], [7.046, 8.384, 21.453], [1.792, 8.338, 23.407], [7.044, 0.607, 21.65], [1.793, 0.279, 23.466], [3.61, 8.772, 19.366], [10.541, 4.383, 23.042], [3.65, 8.734, 15.66], [5.331, 7.295, 19.834], [3.723, 7.276, 17.981], [8.794, 1.721, 21.941], [10.54, 5.856, 21.652], [6.44, 7.422, 13.266], [2.137, 1.835, 12.021], [2.229, 6.848, 14.464], [7.139, 1.639, 17.934], [0.468, 9.0, 14.297], [1.877, 5.029, 13.672], [8.324, 2.967, 13.268], [6.434, 6.709, 16.253], [1.135, 8.107, 17.312], [5.201, 2.244, 14.215], [3.401, 10.486, 15.024], [5.073, 4.639, 19.67], [8.109, 1.864, 11.78], [3.615, 1.268, 13.549], [6.918, 4.759, 15.806], [6.905, 3.546, 14.251], [2.021, 0.571, 15.921], [4.891, 0.821, 15.801], [8.992, 1.029, 17.414], [10.055, 6.671, 18.751]]}, "run_times": ["melt and quench of 2 cells with the learned potential PET-MAD, 64 runs (164 atoms): 3,174 to 5,339 s each on 4 vCPUs (AMD EPYC, Intel Xeon).", "r²SCAN relaxation, 128 runs (164 atoms): 105 to 850 s each on 16 vCPUs (AMD EPYC, Intel Xeon).", "HSE06 single point, 4 runs (164 atoms): 424 to 1,184 s each on 16 vCPUs (AMD EPYC, Intel Xeon)."]}